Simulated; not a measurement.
{"material": "Ni(111) on V₂O₅(001) (shcherbinaite structure)", "family": "metal films on oxides and halides", "design": {"metal": "Ni(111)", "substrate": "V2O5(001)"}, "interface": "Ni(111) on V₂O₅(001) (shcherbinaite structure)", "metal_structure": "fcc", "model": "A clean film on a clean face, at 0 K. It is strained to a common cell with at least six of its atoms to a layer, and never to a smaller one or a multiple of that, even where the two lattices match, so it usually meets the face at many different sites. The work of adhesion is the work to part them, or twice the metal's surface energy if that is less. The contact angle follows from it by the Young–Dupré equation.", "method": "r²SCAN+rVV10 with PAW at 450 eV, in the DFT code. The learned potential PET-MAD searched for the face's reconstruction and the film's placing, and DFT relaxed the lowest that it found, with the ceramic's lower half held and the film's outer layers rigid. There is no dipole correction. Each material's crystal and surface energy, and an insulator's band edges, were calculated once beforehand, and aren't among this design's timed runs.", "check_against_measurements": {"summary": "The work of adhesion was compared with published wetting, mostly read at second hand (Harding 1970, Ogino 1973, Li 1992, Gladkikh 2015, and others). Nearly all is of liquid drops, whose works were divided by 0.78, the median ratio of the liquids' measured tensions to the calculated surface energies. On 46 pairs, changes were 0.73 J/m² off, against 0.84 for predicting none, but changes of substrate alone were no better than predicting none, and Fe, Co and Ni on silica came out about 1 J/m² too low. So the least change is supported only for a change of metal. A single contact angle, fitted to all pairs, does better, at 0.60. Pairs that reacted in the laboratory were left out, though some are allowed here, such as Ti on MgO. The angle was not scored, and the height and the barrier are unchecked. Three pairs that were found later, on Y₂O₃ and BaTiO₃, were missed by 0.4 to 0.6 J/m², and leave those figures nearly as they are. Only 16 of the listed crystals were compared, so the rest are unchecked, as are films of Sb, Bi and compounds.", "properties": {"work of adhesion": {"bar": "missed, with an error in a change of 0.73 J/m² where at most 0.45 was allowed, and 73% of signs right where 80% were needed", "least_change_taken_as_resolved": "0.8 J/m²"}}, "failed": {"a work of adhesion's change between two substrates": "an error in a change of 0.68 J/m², against a bar of 0.45 and 0.60 for predicting no change"}}, "warnings": ["A barrier below about 1 eV may be no barrier at all, since r²SCAN's Fermi level stops near its own conduction edge, which lies up to 0.8 eV below HSE06's.", "The pair was screened for reactions by a potential with no spin, which can miss this metal's.", "There is no Hubbard U, and no spin unless the metal is a magnet, so electrons that pass to the oxide's cations are poorly described."], "work_of_adhesion_J_per_m2": 1.44, "work_to_part_J_per_m2": 1.44, "work_to_part_before_sides_relax_J_per_m2": 3.16, "work_to_part_by_PET_MAD_J_per_m2": 0.88, "given_back_as_sides_relax_J_per_m2": {"film": 0.08, "ceramic": 1.64}, "contact_angle_degrees": 115, "metal_surface_energy_J_per_m2": 2.47, "ceramic_surface_energy_mean_of_both_faces_J_per_m2": 0.26, "first_layer_above_highest_ceramic_atom_angstrom": 1.23, "first_layer_to_nearest_ceramic_atom": {"Ni–O": {"least_angstrom": 1.86, "mean_angstrom": 2.42, "film_atoms": 23, "film_atoms_near_the_least": 14, "near_means_within_angstrom": 0.35}, "Ni–V": {"least_angstrom": 3.34, "mean_angstrom": 3.58, "film_atoms": 23, "film_atoms_near_the_least": 15, "near_means_within_angstrom": 0.35}}, "in_the_top_angstrom_of_a_cell_of_the_bare_face": "2 O", "area_angstrom2": 122.6, "film_principal_strains": [0.055, -0.029], "angle_as_laid_between_film_shortest_in_plane_bond_and_face_shortest_repeat_degrees": 23.5, "k_mesh": [3, 2, 1], "electron_barrier_with_HSE06_edges_eV": 0.52, "ceramic_HSE06_gap_on_its_mesh_eV": 3.27, "barrier_range_over_the_middle_atoms_eV": 0.81, "barrier_definition": "The bulk's HSE06 conduction edge, lined up on the electrostatic potential at the slab's middle atoms, less the slab's r²SCAN+rVV10 Fermi level. The range is the span of those atoms' line-ups. That span is between single sites of a thin, relaxed slab, and isn't the mean's error. In 173 test designs the innermost atoms alone moved the mean by at most about 0.25 eV.", "bulk_HSE06_and_r2SCAN_edges_seconds_on_16_CPUs": 74, "crystals": ["V₂O₅ is indexed in Pmmn, with a = 3.537 Å, b = 11.553 Å, c = 4.222 Å, as DFT relaxed it. It started from the Crystallography Open Database's entry 2020756, which PET-MAD relaxed first."], "structure_relaxed_by_PET_MAD": {"cell_angstrom": [[10.611, 0.0, 0.0], [0.0, 11.553, 0.0], [0.0, 0.0, 26.517]], "elements": ["O", "O", "O", "O", "O", "O", "V", "V", "V", "V", "V", "V", "O", "O", "O", "O", "O", "O", "O", "O", "O", "O", "O", "O", "O", "O", "O", "O", "O", "O", "V", "V", "V", "V", "V", "V", "O", "O", "O", "O", "O", "O", "O", "O", "O", "O", "O", "O", "V", "V", "V", "V", "V", "V", "O", "O", "O", "O", "O", "O", "O", "O", "O", "O", "O", "O", "O", "O", "O", "O", "O", "O", "V", "V", "V", "V", "V", "V", "O", "O", "O", "O", "O", "O", "Ni", "Ni", "Ni", "Ni", "Ni", "Ni", "Ni", "Ni", "Ni", "Ni", "Ni", "Ni", "Ni", "Ni", "Ni", "Ni", "Ni", "Ni", "Ni", "Ni", "Ni", "Ni", "Ni", "Ni", "Ni", "Ni", "Ni", "Ni", "Ni", "Ni", "Ni", "Ni", "Ni", "Ni", "Ni", "Ni", "Ni", "Ni", "Ni", "Ni", "Ni", "Ni", "Ni", "Ni", "Ni", "Ni", "Ni", "Ni", "Ni", "Ni", "Ni", "Ni", "Ni", "Ni", "Ni", "Ni", "Ni", "Ni", "Ni", "Ni", "Ni", "Ni", "Ni", "Ni", "Ni", "Ni", "Ni", "Ni", "Ni", "Ni", "Ni", "Ni", "Ni", "Ni", "Ni", "Ni", "Ni", "Ni", "Ni", "Ni", "Ni", "Ni", "Ni", "Ni", "Ni", "Ni", "Ni", "Ni", "Ni", "Ni", "Ni", "Ni"], "positions_angstrom": [[1.769, 7.508, 5.5], [5.306, 7.508, 5.5], [8.843, 7.508, 5.5], [1.769, 4.046, 5.501], [5.306, 4.046, 5.501], [8.843, 4.046, 5.501], [1.769, 7.501, 7.059], [5.306, 7.501, 7.059], [8.843, 7.501, 7.059], [1.769, 4.054, 7.06], [5.306, 4.054, 7.06], [8.843, 4.054, 7.06], [1.769, 5.778, 7.499], [5.306, 5.778, 7.499], [8.843, 5.778, 7.499], [0.0, 3.637, 7.532], [3.537, 3.637, 7.532], [7.074, 3.637, 7.532], [0.0, 7.918, 7.531], [3.538, 7.918, 7.531], [7.075, 7.918, 7.531], [1.769, 2.05, 7.565], [5.306, 2.05, 7.565], [8.843, 2.05, 7.565], [1.769, 9.505, 7.565], [5.306, 9.505, 7.565], [8.843, 9.505, 7.565], [0.0, 0.001, 7.566], [3.537, 0.001, 7.566], [7.074, 0.001, 7.566], [0.0, 9.844, 8.079], [3.537, 9.844, 8.079], [7.074, 9.844, 8.079], [0.0, 1.71, 8.079], [3.537, 1.71, 8.079], [7.074, 1.71, 8.079], [0.0, 9.858, 9.652], [3.537, 9.858, 9.652], [7.074, 9.858, 9.652], [0.0, 1.695, 9.652], [3.537, 1.695, 9.652], [7.074, 1.695, 9.652], [1.768, 7.472, 9.777], [5.306, 7.472, 9.777], [8.843, 7.472, 9.777], [1.768, 4.081, 9.777], [5.306, 4.081, 9.777], [8.843, 4.081, 9.777], [1.759, 7.459, 11.344], [5.282, 7.467, 11.345], [8.838, 7.464, 11.348], [1.779, 4.085, 11.348], [5.316, 4.102, 11.342], [8.844, 4.095, 11.346], [1.775, 5.767, 11.917], [5.288, 5.785, 11.921], [8.864, 5.78, 11.918], [0.01, 3.744, 11.875], [3.559, 3.754, 11.886], [7.08, 3.778, 11.876], [0.003, 7.797, 11.881], [3.513, 7.809, 11.902], [7.057, 7.775, 11.853], [1.797, 2.117, 11.767], [5.336, 2.117, 11.64], [8.841, 2.12, 11.748], [1.753, 9.445, 11.646], [5.276, 9.44, 11.722], [8.829, 9.416, 11.835], [10.593, 11.545, 11.734], [3.545, 11.577, 11.708], [7.077, 11.529, 11.956], [0.006, 9.845, 12.009], [3.498, 9.857, 11.978], [7.034, 9.788, 12.072], [10.628, 1.728, 12.014], [3.585, 1.729, 11.992], [7.078, 1.726, 12.018], [10.784, 9.946, 13.783], [3.359, 10.056, 13.722], [6.87, 9.638, 13.844], [10.635, 1.61, 13.737], [3.762, 1.622, 13.758], [6.973, 1.82, 13.8], [9.571, 2.284, 15.118], [11.405, 3.782, 15.15], [10.958, 6.168, 15.116], [10.505, 8.578, 15.061], [10.026, -0.368, 15.073], [13.68, 2.786, 15.064], [13.266, 5.209, 15.112], [12.825, 7.587, 15.14], [12.365, 10.13, 14.987], [11.852, 1.228, 15.126], [15.55, 4.26, 15.136], [15.125, 6.656, 15.106], [14.685, 9.074, 15.117], [14.162, 0.132, 15.0], [17.855, 3.26, 15.036], [17.419, 5.69, 15.108], [16.989, 8.127, 15.025], [16.515, 10.691, 15.119], [16.012, 1.711, 14.997], [9.096, 4.73, 15.124], [8.658, 7.129, 15.126], [18.844, 9.666, 15.137], [18.358, 0.694, 15.121], [9.211, 0.759, 17.033], [11.027, 2.298, 17.1], [10.55, 4.802, 17.089], [10.11, 7.318, 17.05], [9.648, 9.813, 17.048], [13.338, 1.269, 17.019], [12.888, 3.778, 17.049], [12.407, 6.29, 17.084], [11.964, 8.814, 17.055], [11.511, -0.251, 17.041], [15.181, 2.775, 17.049], [14.717, 5.301, 17.084], [14.265, 7.801, 17.073], [13.793, 10.336, 17.018], [17.462, 1.793, 17.061], [17.03, 4.287, 17.054], [16.566, 6.81, 17.048], [16.113, 9.305, 17.067], [15.644, 0.269, 17.016], [8.708, 3.279, 17.046], [18.864, 5.8, 17.084], [18.413, 8.3, 17.077], [17.957, 10.841, 17.078], [8.79, -0.611, 19.016], [10.635, 0.896, 19.016], [10.174, 3.408, 19.016], [9.712, 5.92, 19.016], [9.251, 8.431, 19.016], [12.942, -0.108, 19.016], [12.48, 2.403, 19.016], [12.019, 4.915, 19.016], [11.558, 7.426, 19.016], [11.096, 9.938, 19.016], [14.787, 1.399, 19.016], [14.326, 3.91, 19.016], [13.865, 6.422, 19.016], [13.403, 8.933, 19.016], [17.094, 0.394, 19.016], [16.633, 2.906, 19.016], [16.171, 5.417, 19.016], [15.71, 7.929, 19.016], [15.249, 10.44, 19.016], [18.94, 1.901, 19.016], [18.478, 4.412, 19.016], [18.017, 6.924, 19.016], [17.555, 9.436, 19.016], [9.712, 2.068, 21.017], [11.558, 3.575, 21.017], [11.096, 6.087, 21.017], [10.635, 8.598, 21.017], [10.174, -0.443, 21.017], [13.865, 2.571, 21.017], [13.403, 5.082, 21.017], [12.942, 7.594, 21.017], [12.48, 10.105, 21.017], [12.019, 1.064, 21.017], [15.71, 4.078, 21.017], [15.249, 6.589, 21.017], [14.787, 9.101, 21.017], [14.326, 0.059, 21.017], [18.017, 3.073, 21.017], [17.556, 5.585, 21.017], [17.094, 8.096, 21.017], [16.633, 10.608, 21.017], [16.171, 1.566, 21.017], [9.251, 4.58, 21.017], [8.79, 7.092, 21.017], [18.94, 9.603, 21.017], [18.478, 0.561, 21.017]]}, "structure_relaxed_by_DFT": {"cell_angstrom": [[10.611, 0.0, 0.0], [0.0, 11.553, 0.0], [0.0, 0.0, 26.517]], "elements": ["O", "O", "O", "O", "O", "O", "V", "V", "V", "V", "V", "V", "O", "O", "O", "O", "O", "O", "O", "O", "O", "O", "O", "O", "O", "O", "O", "O", "O", "O", "V", "V", "V", "V", "V", "V", "O", "O", "O", "O", "O", "O", "O", "O", "O", "O", "O", "O", "V", "V", "V", "V", "V", "V", "O", "O", "O", "O", "O", "O", "O", "O", "O", "O", "O", "O", "O", "O", "O", "O", "O", "O", "V", "V", "V", "V", "V", "V", "O", "O", "O", "O", "O", "O", "Ni", "Ni", "Ni", "Ni", "Ni", "Ni", "Ni", "Ni", "Ni", "Ni", "Ni", "Ni", "Ni", "Ni", "Ni", "Ni", "Ni", "Ni", "Ni", "Ni", "Ni", "Ni", "Ni", "Ni", "Ni", "Ni", "Ni", "Ni", "Ni", "Ni", "Ni", "Ni", "Ni", "Ni", "Ni", "Ni", "Ni", "Ni", "Ni", "Ni", "Ni", "Ni", "Ni", "Ni", "Ni", "Ni", "Ni", "Ni", "Ni", "Ni", "Ni", "Ni", "Ni", "Ni", "Ni", "Ni", "Ni", "Ni", "Ni", "Ni", "Ni", "Ni", "Ni", "Ni", "Ni", "Ni", "Ni", "Ni", "Ni", "Ni", "Ni", "Ni", "Ni", "Ni", "Ni", "Ni", "Ni", "Ni", "Ni", "Ni", "Ni", "Ni", "Ni", "Ni", "Ni", "Ni", "Ni", "Ni", "Ni", "Ni", "Ni", "Ni"], "positions_angstrom": [[1.769, 7.508, 5.5], [5.306, 7.508, 5.5], [8.843, 7.508, 5.5], [1.769, 4.046, 5.501], [5.306, 4.046, 5.501], [8.843, 4.046, 5.501], [1.769, 7.501, 7.059], [5.306, 7.501, 7.059], [8.843, 7.501, 7.059], [1.769, 4.054, 7.06], [5.306, 4.054, 7.06], [8.843, 4.054, 7.06], [1.769, 5.778, 7.499], [5.306, 5.778, 7.499], [8.843, 5.778, 7.499], [0.0, 3.637, 7.532], [3.537, 3.637, 7.532], [7.074, 3.637, 7.532], [0.0, 7.918, 7.531], [3.538, 7.918, 7.531], [7.075, 7.918, 7.531], [1.769, 2.05, 7.565], [5.306, 2.05, 7.565], [8.843, 2.05, 7.565], [1.769, 9.505, 7.565], [5.306, 9.505, 7.565], [8.843, 9.505, 7.565], [0.0, 0.001, 7.566], [3.537, 0.001, 7.566], [7.074, 0.001, 7.566], [0.0, 9.844, 8.079], [3.537, 9.844, 8.079], [7.074, 9.844, 8.079], [0.0, 1.71, 8.079], [3.537, 1.71, 8.079], [7.074, 1.71, 8.079], [0.0, 9.858, 9.652], [3.537, 9.858, 9.652], [7.074, 9.858, 9.652], [0.0, 1.695, 9.652], [3.537, 1.695, 9.652], [7.074, 1.695, 9.652], [1.768, 7.472, 9.777], [5.306, 7.472, 9.777], [8.843, 7.472, 9.777], [1.768, 4.081, 9.777], [5.306, 4.081, 9.777], [8.843, 4.081, 9.777], [1.77, 7.434, 11.348], [5.288, 7.454, 11.35], [8.844, 7.445, 11.351], [1.773, 4.082, 11.356], [5.318, 4.11, 11.343], [8.854, 4.095, 11.351], [1.786, 5.752, 11.945], [5.272, 5.782, 11.952], [8.867, 5.772, 11.948], [0.019, 3.758, 11.925], [3.549, 3.771, 11.878], [7.08, 3.81, 11.855], [0.022, 7.75, 11.887], [3.512, 7.779, 11.928], [7.055, 7.74, 11.837], [1.783, 2.131, 11.78], [5.324, 2.15, 11.582], [8.852, 2.146, 11.701], [1.765, 9.403, 11.586], [5.26, 9.41, 11.664], [8.846, 9.373, 11.794], [10.619, 11.524, 11.631], [3.546, 11.582, 11.63], [7.087, 11.534, 11.824], [0.01, 9.82, 11.82], [3.504, 9.861, 11.807], [7.043, 9.8, 11.852], [10.612, 1.68, 11.866], [3.578, 1.728, 11.829], [7.078, 1.717, 11.813], [10.814, 9.964, 13.673], [3.328, 10.116, 13.63], [6.853, 9.644, 13.725], [10.508, 1.364, 13.702], [3.806, 1.628, 13.671], [6.951, 1.833, 13.677], [9.573, 2.346, 15.006], [11.426, 3.822, 14.999], [10.969, 6.222, 14.973], [10.502, 8.644, 14.975], [10.0, -0.226, 14.794], [13.694, 2.818, 14.968], [13.282, 5.247, 14.961], [12.854, 7.63, 15.024], [12.368, 10.175, 14.844], [11.892, 1.295, 14.997], [15.562, 4.303, 15.016], [15.145, 6.709, 14.975], [14.686, 9.139, 15.022], [14.176, 0.126, 14.852], [17.871, 3.267, 14.933], [17.436, 5.732, 14.961], [17.002, 8.184, 14.915], [16.54, 10.716, 14.998], [16.012, 1.739, 14.853], [9.106, 4.765, 14.996], [8.691, 7.172, 15.012], [18.848, 9.749, 14.984], [18.337, 0.751, 15.006], [9.201, 0.82, 16.927], [11.023, 2.337, 16.985], [10.548, 4.851, 16.968], [10.097, 7.374, 16.952], [9.655, 9.911, 16.913], [13.352, 1.32, 16.916], [12.87, 3.837, 16.939], [12.4, 6.356, 16.966], [11.942, 8.879, 16.953], [11.507, -0.185, 16.909], [15.178, 2.827, 16.949], [14.713, 5.356, 16.967], [14.262, 7.856, 16.976], [13.784, 10.383, 16.928], [17.461, 1.842, 16.958], [17.021, 4.34, 16.942], [16.568, 6.877, 16.923], [16.111, 9.369, 16.966], [15.632, 0.329, 16.912], [8.697, 3.343, 16.954], [18.853, 5.86, 16.971], [18.42, 8.382, 16.96], [17.956, 10.885, 16.967], [8.767, -0.544, 18.928], [10.612, 0.963, 18.928], [10.151, 3.474, 18.928], [9.69, 5.986, 18.928], [9.228, 8.498, 18.928], [12.919, -0.042, 18.928], [12.458, 2.47, 18.928], [11.996, 4.981, 18.928], [11.535, 7.493, 18.928], [11.074, 10.005, 18.928], [14.765, 1.465, 18.928], [14.303, 3.977, 18.928], [13.842, 6.488, 18.928], [13.381, 9.0, 18.928], [17.072, 0.461, 18.928], [16.61, 2.972, 18.928], [16.149, 5.484, 18.928], [15.687, 7.995, 18.928], [15.226, 10.507, 18.928], [18.917, 1.968, 18.928], [18.456, 4.479, 18.928], [17.994, 6.991, 18.928], [17.533, 9.502, 18.928], [9.69, 2.135, 20.93], [11.535, 3.642, 20.93], [11.074, 6.154, 20.93], [10.612, 8.665, 20.93], [10.151, -0.377, 20.93], [13.842, 2.637, 20.93], [13.381, 5.149, 20.93], [12.919, 7.66, 20.93], [12.458, 10.172, 20.93], [11.997, 1.13, 20.93], [15.687, 4.144, 20.93], [15.226, 6.656, 20.93], [14.765, 9.167, 20.93], [14.303, 0.126, 20.93], [17.994, 3.14, 20.93], [17.533, 5.651, 20.93], [17.072, 8.163, 20.93], [16.61, 10.674, 20.93], [16.149, 1.633, 20.93], [9.228, 4.646, 20.93], [8.767, 7.158, 20.93], [18.917, 9.67, 20.93], [18.456, 0.628, 20.93]]}, "notes_on_the_results": {"warnings": ["The ceramic itself would cleave for less than the work of adhesion, at 0.52 J/m²."]}, "run_times": ["search of a film's placings with PET-MAD (176 atoms): 518 s on 16 vCPUs (AMD EPYC).", "r²SCAN+rVV10 relaxation of a slab (176 atoms): 1,932 s on 60 vCPUs (Intel Xeon).", "r²SCAN+rVV10 relaxation of a slab, 4 runs (84 to 92 atoms): 50 to 1,338 s each on 16 vCPUs (AMD EPYC).", "r²SCAN+rVV10 levels of a slab (176 atoms): 262 s on 60 vCPUs (Intel Xeon)."]}